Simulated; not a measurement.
{"formula": "Co5PdS8", "space_group": "F-43m", "property": "orbital make-up of the electronic states", "method": {"name": "r²SCAN, with Löwdin's projections of the states", "program": "our DFT code", "known_error": "In our tests on 61 crystals, our DFT code and VASP agreed within 0.05 eV on a centre and 1 point on a share nine times in ten, but another choice of orbitals often changes a share by 10 to 60% of itself, and typically moves a centre by 0.1 eV, or by 0.3 for an early metal's d and 0.7 for a metal's p."}, "notes": ["Our DFT code projects the states on free atoms' orbitals, made orthogonal by Löwdin's method, and our own script averages over energy, so counts and shares are approximate.", "A shell's centre is the mean energy of the middle 80% of its filled states, over all its element's atoms, and its marks are the means around their 10% and 90% points. Its count includes its share of the bonds, so a formally empty shell has one too.", "Energies are from the Fermi level, and states are counted down to −12 eV, or −17 for S 3p. A shell may have gaps between its marks, so its centre is a mean and needn't be a level. Weight in a distant band can pull a mark far out, and the centre too.", "Densities of states are of both spins, and are converged to about 5%, except beside narrow peaks and in dips. Those at the Fermi level are averaged over about 0.1 eV, so beside a steep edge they take in its tail.", "The rest of the states lies in shells that aren't named, such as most elements' outer s, or in no orbital, as between the atoms. Most metals' empty p shells aren't projected on, so their neighbours' counts and shares take in part of that weight.", "The remaining notes are on the crystal's structure and ground state.", "Without a U, r²SCAN can turn an insulating sulfide or selenide with moments into a metal, as r²SCAN did GaV₄S₈ in our tests, though most such metals had no gap in HSE06 either.", "r²SCAN can give a metal moments that are too large, or that the real one lacks, and can choose the wrong order."], "structure": {"cell": {"a": 9.485}, "sites": [["Co", "4a", 0, 0, 0], ["Co", "16e", 0.6246, 0.6246, 0.6246], ["Pd", "4c", 0.25, 0.25, 0.25], ["S", "16e", 0.3906, 0.3906, 0.3906], ["S", "16e", 0.8641, 0.8641, 0.8641]], "relaxed_in": "r²SCAN", "starting_structure": "a calculated one from the Alexandria database"}, "values": {"filled_shells": {"Co 3d": {"electrons_per_atom": 7.6, "centre_eV": -2.07, "lower_mark_eV": -4.7, "upper_mark_eV": -0.7}, "Pd 4d": {"electrons_per_atom": 9.0, "centre_eV": -3.06, "lower_mark_eV": -5.6, "upper_mark_eV": -0.9}, "S 3p": {"electrons_per_atom": 4.5, "centre_eV": -4.25, "lower_mark_eV": -6.5, "upper_mark_eV": -1.3}}, "states_at_the_fermi_level_per_eV_per_atom": 0.35, "mean_states_per_eV_per_atom_in_ranges_from_the_fermi_level": {"−1.5 to 0 eV": 1.13, "−0.3 to 0 eV": 0.56, "0 to 0.3 eV": 0.32, "0 to 1.5 eV": 0.33}, "shares_at_the_fermi_level_percent": {"S 3p": 42, "Co 3d": 37, "Pd 4d": 15, "the rest": 6}, "states_at_the_fermi_level_per_eV_per_atom_of_its_element": {"Co 3d": 0.36, "Pd 4d": 0.75, "S 3p": 0.26}}, "ground_state": {"method": "r²SCAN", "program": "our DFT code", "energy_above_hull_meV_per_atom": 27, "magnetic_order": "ferromagnetic"}, "notes_on_the_results": {"notes": ["Within 1.5 eV of the Fermi level the density of states, per eV and atom and averaged over about 0.1 eV, is highest (2.61) at −1.30 eV. It stays above half of that from −1.53 to −1.07 eV, which reaches beyond those 1.5 eV. Within 1.5 eV of the Fermi level it is lowest (0.18) at +1.05 eV."]}, "run_times": {"this_property": ["Our DFT code, r²SCAN single point with density of states (14 atoms, 7×7×7 k-mesh, 12×12×12 k-mesh for the density of states, spin-polarised): 44 s on 16 vCPUs (AMD EPYC)."]}}